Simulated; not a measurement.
{"material": "amorphous SiO₂/largely crystalline HfO₂ with an oxide layer of 75% Zr and 25% Ta", "family": "dipole layers between amorphous silica and largely crystalline hafnia", "design": {"dopant": "Zr", "codopant": "Ta", "share": 25}, "added_cations_1e14_per_cm2": {"Ta": 1.81, "Zr": 5.44}, "method": "Learned potentials made this structure. NEP89 quenched the two films, and PET-MAD relaxed them, and then, with every mass set to 25 u, melted the middle of the stack at 5000 K, held it at 3200 K for 4.5 ps, cooled it to 1400 K in 9 ps and then to 100 K, and relaxed it. r²SCAN at 500 eV (PAW, Γ point, dipole correction) then relaxed it for up to 12 steps, towards 0.12 eV/Å. Atoms tagged 0 stayed where the potentials put them, and those tagged 2 moved as one body. The undoped stacks' and crystalline oxides' values were calculated beforehand in the DFT code, with the same PAW files. A threshold shift is the vacuum step of a blank, which is the same stack with a layer of HfO₂, less this stack's.", "check_against_measurements": "This method missed its check: for six elements, differences between mean shifts were 0.32 V off, where 0.25 was allowed and predicting no change gives 0.44. That supports a large change's direction, and not its size. The other quantities are unchecked. No measured shift was compared for Zr.", "limits": "There is no silicon channel, gate metal or fixed charge, and the layer was put at the interface by hand. The potentials have no explicit long-range electrostatics. PET-MAD's energies favour large dipoles more than r²SCAN's do, so it probably exaggerates differences between layers. The slab's free faces can set its gap. The melt's height is fixed by an assumed volume for each oxide, which the added thickness mostly repeats.", "note": "This is one small glass. Its step scatters from glass to glass by 0.6 to 1.2 V, depending on the layer, so only the mean of many is a prediction. A state's shares are as the DFT code divides it among the atoms, and another division would give other shares.", "zero_of_the_shifts": "The blank only adds HfO₂ to HfO₂, which should shift nothing, yet its vacuum step lies 0.26 ± 0.05 V from that of the stack with no layer, for an unknown cause. So the zero of these shifts is unsure by about that much, and those from the blank were mostly more negative than the measured ones. This layer's mean shift is negative from the blank and positive from the stack with no layer, so the calculation doesn't show which way it moves a threshold.", "threshold_shift_of_all_cells_V": {"mean": -0.126, "standard_error": 0.059, "cells": 127, "mean_from_the_stack_with_no_layer": 0.139}, "r2SCAN": {"vacuum_step_hafnia_less_silica_eV": -2.011, "slab_gap_eV": 3.933, "highest_filled_state_shares": {"Si": 0.01, "O": 0.93, "Hf": 0.03, "Ta": 0.0, "Zr": 0.02}, "lowest_empty_state_shares": {"Si": 0.0, "O": 0.33, "Hf": 0.08, "Ta": 0.51, "Zr": 0.09}, "threshold_shift_V": 0.606, "largest_force_left_eV_per_angstrom": 0.105, "dopants": {"Ta": {"effective_coordination_number": 5.33, "oxygen_bond_angstrom": 1.977, "share_of_its_oxygens_on_Si": 0.0, "share_of_its_oxygens_on_Hf": 0.83}, "Zr": {"effective_coordination_number": 5.99, "oxygen_bond_angstrom": 2.122, "share_of_its_oxygens_on_Si": 0.1, "share_of_its_oxygens_on_Hf": 0.84}}, "Si_O_Si_bridges": 46, "oxygens_on_one_Si": 4, "O_O_bonds": 0}, "structure_from_the_learned_potentials": {"cell_angstrom": [10.5, 10.5, 29.0], "elements": "Si O Si O O Si Si O Si O O O O Si O Si O O O O Si O Si O O Si Si Si O O O O Si O O Si O O O Si O O O Si O Si O O O O O O O Si Si O O O O O O O Si Si Si O Si O O Si O O O Hf O O O Hf Hf O Hf O O O O O O O O O O Hf O O O Hf O O O Hf O O O O O Hf O O O Hf O Hf O Hf Hf O Hf O O O O O Hf Hf O Hf Hf O O O Hf O Hf Hf O O Hf O O O Hf O Hf Hf O O Ta Zr O O Zr O O Zr O Zr O O O O O O O O O Zr O Ta Zr", "tags": "0000110001101111111110100001111010101101010011010100110011100000000011001221112122121221222111111121221122212212212212111222111122122112212221111111111111111111111111111", "positions_angstrom": [[4.75, 7.036, 8.513], [2.42, 5.132, 5.767], [0.911, 1.338, 6.032], [9.968, 1.146, 5.263], [8.384, 0.549, 11.827], [7.259, 5.591, 9.206], [4.015, 5.354, 6.145], [6.361, 6.863, 8.723], [9.177, 10.267, 5.696], [10.118, 7.56, 9.536], [5.7, 0.508, 11.695], [8.077, 5.046, 7.866], [3.395, 1.909, 11.388], [4.282, 0.658, 10.916], [6.24, 4.666, 10.078], [0.548, 8.304, 12.458], [2.79, 4.279, 10.231], [10.054, 7.029, 12.06], [4.539, 0.826, 9.313], [1.917, 8.88, 9.433], [1.669, 4.846, 9.233], [4.184, 5.686, 7.754], [2.931, 8.44, 10.628], [8.884, 2.545, 7.978], [4.571, 6.675, 5.356], [6.017, 2.934, 6.12], [1.333, 4.062, 6.36], [7.06, 1.235, 11.207], [2.022, 7.847, 11.88], [7.015, 5.027, 12.776], [3.538, 9.782, 11.238], [9.097, 10.41, 7.336], [0.564, 2.854, 13.048], [2.568, 8.235, 5.376], [4.622, 4.092, 12.09], [8.727, 3.839, 7.004], [0.099, 9.634, 11.674], [7.092, 1.127, 9.571], [7.56, 3.459, 5.915], [9.858, 6.328, 10.567], [10.188, 4.301, 6.367], [6.958, 2.764, 11.617], [1.618, 2.688, 5.526], [0.97, 7.788, 8.728], [1.815, 6.384, 8.727], [9.93, 0.549, 11.311], [4.386, 8.223, 7.452], [0.314, 1.752, 11.874], [6.209, 0.022, 7.372], [9.874, 0.69, 9.718], [0.701, 8.116, 7.194], [10.209, 9.089, 5.175], [9.715, 3.722, 13.218], [3.181, 3.506, 11.609], [6.171, 10.5, 5.742], [0.667, 1.459, 7.632], [8.322, 5.983, 10.357], [7.104, 4.313, 16.457], [4.061, 7.447, 9.966], [5.818, 1.536, 5.28], [7.659, 10.104, 5.166], [1.819, 3.884, 7.882], [4.148, 8.184, 5.83], [5.887, 1.155, 8.481], [1.2, 8.951, 5.89], [4.926, 4.071, 5.727], [9.696, 1.158, 8.222], [5.078, 9.391, 5.24], [0.271, 5.024, 10.137], [6.21, 4.196, 11.666], [1.77, 10.483, 5.902], [5.759, 2.565, 7.69], [1.49, 5.754, 18.253], [4.369, 2.463, 23.41], [0.369, 9.466, 21.822], [6.745, 4.305, 20.09], [4.19, 0.671, 19.865], [5.281, 9.392, 19.668], [7.035, 7.713, 22.307], [2.063, 0.436, 16.506], [4.372, 5.961, 23.409], [3.226, 0.713, 23.832], [9.3, 5.909, 17.957], [5.668, 7.711, 23.779], [1.429, 4.163, 20.261], [0.371, 5.965, 21.821], [5.62, 9.465, 21.823], [9.648, 3.906, 16.068], [0.416, 4.212, 23.776], [8.145, 2.463, 22.018], [8.148, 5.963, 22.016], [0.276, 5.705, 16.365], [4.197, 7.662, 19.854], [6.534, 2.57, 18.204], [1.679, 4.256, 16.186], [7.953, 4.214, 18.353], [4.199, 4.206, 19.589], [1.591, 0.674, 20.028], [8.476, 4.213, 23.829], [0.171, 5.837, 19.779], [5.617, 2.464, 21.823], [3.228, 7.714, 23.831], [3.697, 9.487, 18.156], [1.52, 7.685, 20.108], [0.366, 2.462, 21.819], [9.621, 2.462, 23.406], [3.225, 4.214, 23.834], [1.52, 7.541, 16.445], [5.667, 4.212, 23.779], [9.624, 9.462, 23.41], [6.729, 0.67, 20.071], [9.62, 5.962, 23.407], [0.419, 0.714, 23.779], [5.963, 2.385, 16.068], [1.784, 4.213, 22.306], [2.898, 9.464, 22.019], [0.639, 9.458, 16.122], [5.62, 5.962, 21.822], [4.918, 0.602, 15.531], [9.498, 7.59, 19.921], [6.785, 7.741, 20.137], [8.478, 0.715, 23.834], [4.371, 9.463, 23.408], [7.034, 0.713, 22.308], [9.153, 2.516, 18.173], [10.473, 9.486, 19.812], [8.109, 7.693, 18.464], [7.206, 9.231, 14.674], [2.895, 2.464, 22.021], [2.898, 5.962, 22.019], [5.222, 2.438, 19.719], [5.668, 0.715, 23.781], [1.784, 0.712, 22.304], [5.288, 5.957, 19.709], [9.412, 4.249, 19.907], [8.146, 9.463, 22.026], [1.786, 7.713, 22.305], [6.44, 9.173, 17.967], [8.477, 7.71, 23.833], [0.418, 7.714, 23.778], [7.033, 4.213, 22.305], [8.885, 9.518, 18.544], [0.32, 2.305, 16.27], [0.118, 2.565, 19.756], [6.635, 6.141, 18.128], [4.556, 4.105, 16.224], [2.677, 0.66, 18.346], [8.191, 4.388, 14.364], [3.878, 2.176, 17.959], [0.225, 8.651, 14.052], [3.045, 4.159, 17.658], [4.019, 6.088, 17.821], [1.134, 9.385, 18.181], [5.658, 5.92, 16.292], [9.275, 8.164, 16.431], [8.03, 0.818, 18.448], [1.378, 2.42, 18.109], [7.213, 6.398, 15.021], [5.145, 7.908, 15.989], [9.928, 0.508, 16.433], [7.145, 0.729, 16.62], [0.866, 2.054, 14.422], [7.024, 2.726, 14.521], [9.779, 6.06, 14.69], [9.56, 0.822, 20.032], [8.658, 7.752, 14.626], [1.932, 3.679, 12.632], [5.987, 9.65, 15.998], [2.575, 7.65, 18.317]]}, "structure_after_r2SCAN": {"cell_angstrom": [10.5, 10.5, 29.0], "elements": "Si O Si O O Si Si O Si O O O O Si O Si O O O O Si O Si O O Si Si Si O O O O Si O O Si O O O Si O O O Si O Si O O O O O O O Si Si O O O O O O O Si Si Si O Si O O Si O O O Hf O O O Hf Hf O Hf O O O O O O O O O O Hf O O O Hf O O O Hf O O O O O Hf O O O Hf O Hf O Hf Hf O Hf O O O O O Hf Hf O Hf Hf O O O Hf O Hf Hf O O Hf O O O Hf O Hf Hf O O Ta Zr O O Zr O O Zr O Zr O O O O O O O O O Zr O Ta Zr", "tags": "0000110001101111111110100001111010101101010011010100110011100000000011001221112122121221222111111121221122212212212212111222111122122112212221111111111111111111111111111", "positions_angstrom": [[4.75, 7.036, 8.513], [2.42, 5.132, 5.767], [0.911, 1.338, 6.032], [9.968, 1.146, 5.263], [8.48, 0.621, 11.81], [7.254, 5.587, 9.196], [4.015, 5.354, 6.145], [6.361, 6.863, 8.723], [9.177, 10.267, 5.696], [10.133, 7.543, 9.555], [5.792, 0.312, 11.628], [8.077, 5.046, 7.866], [3.605, 1.917, 11.422], [4.356, 0.597, 10.918], [6.269, 4.65, 10.087], [0.624, 8.205, 12.365], [2.796, 4.241, 10.233], [10.058, 6.954, 12.058], [4.554, 0.782, 9.311], [1.93, 8.892, 9.4], [1.684, 4.831, 9.233], [4.184, 5.686, 7.754], [2.958, 8.443, 10.576], [8.884, 2.545, 7.978], [4.571, 6.675, 5.356], [6.017, 2.934, 6.12], [1.333, 4.062, 6.36], [7.098, 1.161, 11.174], [2.057, 7.738, 11.763], [7.124, 4.83, 12.819], [3.507, 9.78, 11.25], [9.097, 10.41, 7.336], [0.736, 2.574, 12.906], [2.568, 8.235, 5.376], [4.641, 4.198, 12.099], [8.727, 3.839, 7.004], [0.062, 9.518, 11.661], [7.124, 1.11, 9.539], [7.56, 3.459, 5.915], [9.856, 6.281, 10.539], [10.188, 4.301, 6.367], [6.795, 2.66, 11.577], [1.618, 2.688, 5.526], [0.97, 7.788, 8.728], [1.822, 6.383, 8.758], [9.993, 0.461, 11.241], [4.386, 8.223, 7.452], [0.573, 1.57, 11.643], [6.209, 0.022, 7.372], [9.858, 0.559, 9.663], [0.701, 8.116, 7.194], [10.209, 9.089, 5.175], [9.846, 3.368, 13.016], [3.266, 3.491, 11.6], [6.171, 10.5, 5.742], [0.667, 1.459, 7.632], [8.314, 5.984, 10.353], [7.404, 3.769, 16.217], [4.096, 7.455, 9.958], [5.818, 1.536, 5.28], [7.659, 10.104, 5.166], [1.819, 3.884, 7.882], [4.148, 8.184, 5.83], [5.887, 1.155, 8.481], [1.2, 8.951, 5.89], [4.926, 4.071, 5.727], [9.696, 1.158, 8.222], [5.078, 9.391, 5.24], [0.266, 4.986, 10.112], [6.228, 4.155, 11.665], [1.77, 10.483, 5.902], [5.759, 2.565, 7.69], [1.91, 5.253, 17.97], [4.851, 1.924, 23.129], [0.85, 8.928, 21.541], [7.216, 3.773, 19.827], [4.649, 0.112, 19.598], [5.769, 8.852, 19.374], [7.516, 7.174, 22.026], [2.366, -0.033, 16.266], [4.853, 5.423, 23.128], [3.707, 0.175, 23.551], [9.719, 5.401, 17.669], [6.15, 7.172, 23.499], [1.919, 3.649, 19.974], [0.852, 5.426, 21.541], [6.101, 8.927, 21.542], [9.964, 3.47, 15.808], [0.898, 3.674, 23.496], [8.626, 1.924, 21.738], [8.629, 5.424, 21.736], [0.682, 5.227, 16.096], [4.644, 7.15, 19.563], [7.024, 2.033, 17.928], [2.014, 3.694, 15.976], [8.368, 3.731, 18.068], [4.684, 3.636, 19.306], [2.066, 0.161, 19.772], [8.957, 3.674, 23.549], [0.609, 5.34, 19.505], [6.098, 1.925, 21.542], [3.709, 7.175, 23.55], [4.142, 8.98, 17.824], [1.984, 7.133, 19.85], [0.847, 1.923, 21.538], [10.102, 1.923, 23.125], [3.706, 3.675, 23.554], [1.863, 7.078, 16.207], [6.148, 3.673, 23.498], [10.105, 8.923, 23.129], [7.197, 0.13, 19.748], [10.102, 5.423, 23.126], [0.9, 0.175, 23.498], [6.256, 1.822, 15.837], [2.266, 3.674, 22.025], [3.379, 8.925, 21.739], [0.936, 8.981, 15.97], [6.101, 5.424, 21.541], [5.227, 0.06, 15.251], [9.943, 7.053, 19.622], [7.232, 7.211, 19.873], [8.959, 0.176, 23.553], [4.853, 8.924, 23.128], [7.516, 0.174, 22.027], [9.649, 2.091, 17.872], [10.856, 8.97, 19.568], [8.525, 7.164, 18.141], [7.479, 8.686, 14.408], [3.376, 1.925, 21.74], [3.38, 5.423, 21.739], [5.714, 1.845, 19.443], [6.149, 0.176, 23.5], [2.265, 0.174, 22.024], [5.719, 5.419, 19.46], [9.866, 3.752, 19.648], [8.628, 8.925, 21.745], [2.267, 7.174, 22.024], [6.803, 8.476, 17.62], [8.958, 7.172, 23.552], [0.9, 7.176, 23.497], [7.515, 3.674, 22.024], [9.198, 8.998, 18.416], [0.659, 1.882, 16.096], [0.572, 2.081, 19.499], [7.032, 5.59, 17.884], [4.879, 3.563, 15.989], [3.1, 0.123, 18.082], [8.402, 3.936, 14.25], [4.344, 1.609, 17.674], [0.474, 8.43, 13.972], [3.422, 3.601, 17.464], [4.415, 5.547, 17.592], [1.566, 8.87, 17.986], [5.95, 5.402, 16.064], [9.622, 7.743, 16.247], [8.56, 0.35, 18.043], [1.844, 1.932, 17.878], [7.665, 5.956, 15.065], [5.369, 7.338, 15.659], [10.228, 0.058, 16.439], [7.413, 0.134, 16.385], [1.003, 1.635, 14.197], [7.292, 2.225, 14.283], [10.193, 5.66, 14.457], [10.029, 0.345, 19.721], [8.996, 7.275, 14.412], [2.024, 3.552, 12.64], [6.245, 9.068, 15.723], [3.007, 7.139, 18.055]]}, "run_times": ["melt and quench of 2 cells with the learned potential PET-MAD, 64 runs (169 atoms): 3,575 to 5,745 s each on 4 vCPUs (AMD EPYC).", "r²SCAN relaxation, 128 runs (169 atoms): 101 to 1,097 s each on 16 vCPUs (AMD EPYC, Intel Xeon).", "HSE06 single point, 4 runs (169 atoms): 649 to 826 s each on 16 vCPUs (AMD EPYC, Intel Xeon)."]}